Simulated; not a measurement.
{"step": "HN(CH3)2* → CH3NHCH2* + H*", "face": "δ-Ni₂Si(100)", "about": "Part of a network of reactions for the thermal atomic layer deposition of Ni2Si on itself. The slab was cut from the crystal at rev-vdW-DF2's lattice (a = 5.016, b = 3.715, c = 7.040 Å), and is 6.9 Å thick, with its lowest 44% of atoms held and Ni outermost. In rev-vdW-DF2 it had the lowest surface energy, by only 1 to 3%, of 57 endings of 9 low-index faces that aren't polar, each in its smallest cell, at chemical potentials midway between those of the film's equilibria with its two neighbouring solids. In rev-vdW-DF2's tests of this slab with Cl, CO and an adatom, a finer k-mesh than the energies' moved an energy of adsorption by up to 0.007 eV (0.5%), a wider cell (where the site was the same) by 0.009 eV (0.7%), and more held layers by 0.07 eV (5.0%), where the percentages are of those energies' mean size. The film is taken to be this form of the crystal, though it may grow in another, or be amorphous.", "method": "Plane-wave PAW DFT in our DFT code. rev-vdW-DF2 made the structures and vibrations, from starts that learned potentials proposed, and r²SCAN+rVV10, optB88-vdW and RPBE are single points on those structures. optB88-vdW is close kin to rev-vdW-DF2, so their agreement shows little, and RPBE has no dispersion, so it binds large fragments too weakly. A star marks what is adsorbed. Each fragment is alone in its cell on a clean face, where a film that grows is crowded and rough. Energies are electronic, with no zero-point energy unless they say so. The slab is Ni48Si24, with its lowest 32 atoms held, in a cell of 1.05 nm² by 25 Å, with a dipole correction. Its k-mesh is 2×2 shifted for structures and 3×3 for energies, which are extrapolated from a Gaussian smearing of 0.2 eV. Each energy had a search for lower electronic states. rev-vdW-DF2's also tested for a magnet, and the other methods have spin only where it found one. Wavenumbers are with the slab held still, so by the reduced mass the stretch of a bond to one of its atoms is too low, by up to about half where that atom is much the lighter. Reactants and products are each at their lowest found, and apart, from runs that aren't among those timed here. Free molecules and solids were relaxed in rev-vdW-DF2 too, in cells and meshes of their own, and each method has one cutoff for them and the slab. Atoms count as bonded within 1.22 times the sum of their covalent radii plus 0.1 Å, and hollows of different stacking aren't told apart.", "search": "The learned potential PET-MAD began 18 scans and 40 guesses with the bonds half made, and refined the lowest, which it also tried at 24 other places. Another learned potential climbed from 32 copies of the lowest tops. DFT tried 3 of the lowest paths, and a lower one may exist. Moves between sites and conformers are taken to be faster than the step. One calculator jumped between all these structures, which is the likely cause of any warning on its trajectory's energy.", "known_errors": ["Against 15 barriers of small molecules on Ru, Rh, Ir and NiAl, derived from measurements (three are those of functionals that match molecular beams, one of them RPBE), the mean absolute error was 0.41 eV (46% of the mean size) in rev-vdW-DF2, 0.50 (55%) in r²SCAN+rVV10, 0.35 (39%) in optB88-vdW and 0.16 (18%) in RPBE. On average rev-vdW-DF2 put the 7 from the gas 0.56 eV (77%) too low, the 5 splittings on the surface 0.29 eV (31%) too low and the 3 recombinations 0.28 eV (22%) too high. In rev-vdW-DF2, 29 differences between them of over 0.2 eV (0.87 on average) were 58% off, and 86% had the right sign. So rev-vdW-DF2 missed our pass mark (0.2 eV and 25%, with differences under 50% off and 85% right in sign). RPBE met it. Trends between faces are barely tested. No measured case had a halogen, a precursor or a large ligand, or was on Mo or a silicide.", "A random 162 steps were searched again on PET-MAD alone, about three times as hard and from another seed. In rev-vdW-DF2 its top was over 0.1 eV lower (about 14% of a typical barrier) in 24, and that much higher in 11. Only 10 of the lower ones were converged saddles that lead to the products, and those were at most 0.5 eV lower.", "As a test of the program alone, VASP made r²SCAN+rVV10 single points on the same structures for 1099 steps of smaller fragments without spin. Its barriers differed from our DFT code's by a mean 0.004 eV (0.6% of their mean size), and by at most 0.03."], "outcome": "The top is a saddle that was converged on DFT's forces, with a negative curvature along its mode. DFT relaxations from its two sides gave the structures before and after it. Those could stop at 0.05 eV/Å, so either may be a shelf and no true minimum.", "top_above_the_reactants_eV": {"rev-vdW-DF2": 1.01, "r²SCAN+rVV10": 1.01, "optB88-vdW": 1.13, "RPBE": 1.15, "range": "0.14 eV, 13% of their mean size (0.12 eV without RPBE)"}, "top_above_the_free_molecule_eV": {"rev-vdW-DF2": -0.51, "r²SCAN+rVV10": -0.68, "optB88-vdW": -0.43, "RPBE": 0.39, "range": "1.07 eV, 213% of their mean size (0.25 eV without RPBE)", "signs": "differ, but only by RPBE's"}, "reaction_energy_eV": {"rev-vdW-DF2": 0.52, "r²SCAN+rVV10": 0.5, "optB88-vdW": 0.62, "RPBE": 0.66, "range": "0.16 eV, 28% of their mean size (0.12 eV without RPBE)", "signs": "agree"}, "rates": {"about": "By transition-state theory, at kT/h over the highest in free energy of the top and the two sides, with no tunnelling, diffusion or count of equivalent paths. Where two fragments meet, a constant is per site, and is to be multiplied by both coverages. The adsorbate's atoms vibrate harmonically on a rigid slab, with imaginary modes and those under 50 cm⁻¹ raised to that, which understates the entropy of what is loosely bound.", "°C": [200, 300, 400], "forward": {"rev-vdW-DF2_zero_point_change_to_the_top_eV": -0.16, "rev-vdW-DF2_prefactor_over_the_top_at_300_°C_per_s": "1.1e+12", "log10_rate_constant_per_s": {"rev-vdW-DF2": [2.9, 4.5, 5.7], "r²SCAN+rVV10": [2.8, 4.5, 5.6], "optB88-vdW": [1.6, 3.5, 4.8], "RPBE": [1.4, 3.3, 4.6], "range": [1.5, 1.2, 1.1], "range_without_RPBE": [1.3, 1.0, 0.9]}}, "backward": {"rev-vdW-DF2_zero_point_change_to_the_top_eV": 0.0, "rev-vdW-DF2_prefactor_over_the_top_at_300_°C_per_s": "8.5e+12", "log10_rate_constant_per_s": {"rev-vdW-DF2": [7.7, 8.6, 9.3], "r²SCAN+rVV10": [7.3, 8.3, 9.1], "optB88-vdW": [7.4, 8.4, 9.1], "RPBE": [7.6, 8.6, 9.2], "range": [0.4, 0.3, 0.2], "range_without_RPBE": [0.4, 0.3, 0.2]}}, "from_the_gas": {"about": "Of an ideal gas that is trapped at every collision, and then either leaves or takes this step, on 15 sites a nm².", "collisions_per_site_and_s_at_10_Pa": [12000.0, 11000.0, 10000.0], "log10_chance_per_collision": {"rev-vdW-DF2": [0.0, -0.2, -0.5], "r²SCAN+rVV10": [0.0, 0.0, 0.0], "optB88-vdW": [-0.1, -0.5, -1.0], "RPBE": [-8.2, -7.5, -7.0], "range": [8.2, 7.5, 7.0], "range_without_RPBE": [0.1, 0.5, 1.0]}}}, "in_rev-vdW-DF2": {"apart": {"HN(CH3)2*": "N to 1 Ni", "CH3NHCH2*": "C to 1 Ni; N to 1 Ni", "H*": "H to 2 Ni"}, "along_the_path": {"before": {"eV_against_the_top_on_the_structures_mesh": -1.02, "parting_C1–H3_Å": 1.1, "bonded": "N to 1 Ni"}, "top": {"eV_against_the_top_on_the_structures_mesh": 0.0, "parting_C1–H3_Å": 1.62, "bonded": "C to 1 Ni; H to 1 Ni; N to 1 Ni"}, "after": {"eV_against_the_top_on_the_structures_mesh": -0.53, "parting_C1–H3_Å": 2.58, "bonded": "C to 1 Ni; H to 2 Ni; N to 1 Ni"}}, "at_the_top": {"bonds_to_the_slab_Å": {"C1–Ni(s)": [2.09], "H3–Ni(s)": [1.5], "N5–Ni(s)": [2.03]}, "own_bonds_Å": {"C1–N5": 1.49, "N5–C7": 1.48}, "bader_charge_e": -0.08, "bader_charges_e": {"C1": 0.14, "N5": -0.94, "C7": 0.3}, "work_function_eV": {"clean": 4.95, "with_it": 4.03}, "d_band_centre_of_the_bonded_atoms_when_clean_eV": -1.33, "largest_move_of_a_slab_atom_Å": 0.43, "wavenumbers_cm-1": "942i 61 116 146 216 250 299 362 477 574 770 883 969 1022 1047 1111 1172 1230 1395 1396 1426 1438 1447 1868 2913 2933 3002 3013 3034 3317", "structure_Å": "C1 0.00 0.00 1.89; H2 -0.78 -0.77 1.88; H3 0.35 1.37 1.09; H4 -0.10 0.58 2.82; N5 1.32 -0.69 1.84; H6 2.05 0.03 1.93; C7 1.46 -1.65 2.95; H8 1.28 -1.17 3.93; H9 0.74 -2.47 2.81; H10 2.48 -2.07 2.93; Ni(s) -0.64 0.84 0.09; Ni(s) 1.82 -1.50 0.05"}}, "notes": ["No barrier was sought between the gas and its adsorbed state."], "run_times": ["a search for a fragment's poses with the learned potential PET-MAD (82 atoms): 370 s on 16 vCPUs (Intel Xeon).", "a search for a step's saddles with the learned potential PET-MAD (82 atoms): 830 s on 16 vCPUs (Intel Xeon).", "rev-vdW-DF2 search for a saddle and its ends in our DFT code, with the learned potential PET-MAD choosing the steps (82 atoms): 3,320 s on 16 vCPUs (Intel Xeon).", "rev-vdW-DF2 relaxation of a slab in our DFT code (72 atoms): 23 s on 16 vCPUs (AMD EPYC).", "rev-vdW-DF2 single point on a slab in our DFT code, with a search for lower electronic states, 3 runs (72 to 82 atoms): 17 to 947 s each on 16 vCPUs (AMD EPYC, Intel Xeon).", "r²SCAN+rVV10 single point on a slab in our DFT code, with a search for lower electronic states, 2 runs (72 to 82 atoms): 100 to 140 s each on 16 vCPUs (AMD EPYC).", "optB88-vdW single point on a slab in our DFT code, with a search for lower electronic states, 2 runs (72 to 82 atoms): 37 to 64 s each on 16 vCPUs (AMD EPYC).", "RPBE single point on a slab in our DFT code, with a search for lower electronic states, 2 runs (72 to 82 atoms): 30 to 43 s each on 16 vCPUs (AMD EPYC).", "searches for saddles and their ends with a learned potential, and not DFT (82 atoms): 16 s on one shared H100.", "rev-vdW-DF2 force constants of an adsorbate by finite differences in our DFT code, 2 runs (82 atoms): 407 to 445 s each on 16 vCPUs (AMD EPYC)."]}